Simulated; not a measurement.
{"formula": "Gd3Co2Ge3", "space_group": "Cmcm", "property": "Mössbauer parameters", "of": {"nucleus": "155Gd"}, "method": {"name": "r²SCAN", "program": "dft", "known_error": "In our tests its isomer shifts missed 17 measured ones by 0.02 mm/s on average, of a range of 0.7."}, "notes": ["The parameters are for atoms at rest. Velocities are for the γ ray of 86.5 keV. The coupling is eQVzz, for the ground level's tabulated quadrupole moment Q of +1270 mb (Stone, IAEA, INDC(NDS)-0833, 2021). A site's number counts its element's sites in the structure's order.", "The isomer shift is against a source in SmPd₃, from the density at the nucleus by a straight line that is fitted to the measured shifts of 17 sites. Thirteen of those sites are in closely related silicides, and none is in an oxide. In our tests on three metals, Vzz was 0.4 to 1.6 times the measured one.", "Spin–orbit coupling is left out, which can move the gradients at and beside Gd. In our tests it moved some heavy elements' by next to nothing, and Bi's in Bi₂Se₃ by over half.", "The gradients are those of the magnetic state, whose order, uneven filling of the orbitals or slight distortion can give a site a gradient or an asymmetry that the structure's symmetry forbids.", "The remaining notes are on the crystal's structure and ground state.", "r²SCAN puts the magnetic metals Cr, Fe and Co too low in energy beside many of their compounds, so one that has been made can seem unstable, most of all where that element is among its competing phases.", "r²SCAN can give a metal moments that are too large, or that the real one lacks, and can choose the wrong order."], "values": {"sites": {"Gd1": {"isomer_shift_mm_per_s": 0.39, "quadrupole_coupling_mm_per_s": -4.32, "Vzz_1e21_V_per_m2": -9.81, "asymmetry": 0.0, "Vzz_axis": "along c (towards a neighbouring Ge)"}, "Gd2": {"isomer_shift_mm_per_s": 0.42, "quadrupole_coupling_mm_per_s": -0.84, "Vzz_1e21_V_per_m2": -1.9, "asymmetry": 0.0, "Vzz_axis": "at 49° to its shortest bond (to Ge)"}}, "mean_isomer_shift_mm_per_s": 0.41}, "structure": {"cell": {"a": 4.226, "b": 10.533, "c": 14.123}, "sites": [["Gd", "4c", 0, 0.1336, 0.25], ["Gd", "8f", 0, 0.4159, 0.1111], ["Co", "8f", 0, 0.2904, 0.586], ["Ge", "4c", 0, 0.8307, 0.25], ["Ge", "8f", 0, 0.12, 0.0405]], "relaxed_in": "r²SCAN", "starting_structure": "a calculated one from the Open Quantum Materials Database"}, "ground_state": {"method": "r²SCAN", "program": "dft", "energy_above_hull_meV_per_atom": 17, "magnetic_order": "ferrimagnetic"}, "notes_on_the_results": {"notes": ["No hyperfine field is given, since in our tests at Eu and Gd its contact part was 3 to 8 times the whole measured field."]}, "run_times": {"this_property": ["r²SCAN single point with electric field gradients, 2 runs (16 atoms, spin-polarised): 1.9 min (288 k-points) and 3.7 min (648 k-points) on 16 vCPUs (AMD EPYC)."]}}